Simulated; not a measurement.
{"material": "amorphous Sb₂₈Ge₈Te₆₄", "family": "selector and phase-change alloys", "design": {"base": "Te", "second": "Sb", "second_percent": 28, "third": "Ge", "third_percent": 8, "fourth": null, "fourth_percent": 0}, "nominal_atomic_percent": {"Ge": 8.0, "Sb": 28.0, "Te": 64.0}, "method": "One cell of this glass, which learned potentials quenched from the melt and DFT then relaxed. One cell's values scatter about the glass's. The melts were cooled under a load, which was chosen to bring six trial glasses near their measured densities. So fast a quench leaves more disorder than a real glass has, and the composition may really crystallise or unmix. VASP then calculated the cells in r²SCAN+rVV10 at one k-point, without spin. A cell counts as relaxed if no force is over 0.15 eV/Å. A learned potential proposes how the ions follow a strain or a field, and directions in which it slides are pinned. That can leave one cell's modulus a fifth too high. The moduli are Voigt's averages, an upper bound. Neighbours are counted within 0.4 Å of the sum of their covalent radii but not across four-membered rings, and their means are over the atoms. The mean bond length averages each kind of bond's median. The formation energy is from the elements' crystals and molecules, whose runs had their own cutoff and k-meshes, with no correction. The electrons' responses are plain r²SCAN's. The spectrum is of independent electrons on a finer mesh, with the empty bands raised by HSE06's shift. Tauc's line is fitted where α is 100,000 to 400,000 per cm. The index is at 1550 nm, from that spectrum alone. The index leaves out the defects' absorption, below the Tauc gap or under 0.25 eV in r²SCAN. A nearly gapless cell's index can be a fifth from the others'.", "check_against_measurements": {"summary": "Against measurements on chalcogenide films and glasses, this method's mean error, and its root-mean-square error in a change, were: density 3% low and 4% (32 cases, and 1 with no value); Young's modulus 14% low and 20% (32 cases); index 7% high and 11% (18 cases); dielectric constant κ 4% high and 24% (8 cases, and 2 with no value); Tauc gap 22% low and 29% (27 cases). Over amorphous materials of all sorts, they were 1% high and 2% for 50 bond lengths, and 1% high and 13% for 53 coordination numbers. Between like materials the Tauc gap did no better than predicting no change. There were too few cases to judge dielectric constant κ. No formation energy or thermal conductivity was compared.", "properties": {"density": {"bar": "met", "least_change_taken_as_resolved": "10%"}, "Young's modulus": {"bar": "missed, with an error in a change of 20%, against a bar of 13% and 44% for predicting no change", "least_change_taken_as_resolved": "22%"}, "refractive index": {"bar": "missed, with an error in a change of 11%, against a bar of 3.5% and 22% for predicting no change", "least_change_taken_as_resolved": "13%"}, "mean bond length": {"bar": "missed, with an error in a change of 2.7% among films, against a bar of 2% and 22% for predicting no change", "least_change_taken_as_resolved": "4%"}, "mean coordination number": {"bar": "missed, with an error in a change of 13% (15% among films), against a bar of 10% and 69% for predicting no change", "least_change_taken_as_resolved": "17%"}}, "failed": {"Tauc gap, between like materials": "an error in a change of 29%, against a bar of 9% and 24% for predicting no change"}}, "atoms_in_the_cell": {"Ge": 8, "Sb": 28, "Te": 64}, "density_g_per_cm3": 5.786, "youngs_modulus_gpa": 19.287, "mean_coordination": 2.68, "mean_bond_length_angstrom": 2.877, "formation_energy_ev_per_atom": 0.027, "bulk_modulus_gpa": 16.862, "shear_modulus_gpa": 7.365, "failures": [], "structure_from_the_learned_potential": {"cubic_cell_side_angstrom": 14.9, "positions_angstrom": {"Ge": [[6.537, 10.176, 11.854], [9.876, 3.412, 10.434], [13.86, 6.503, 12.801], [12.295, 11.102, 10.173], [14.146, 7.717, 5.061], [6.076, 4.927, 10.008], [4.338, 3.79, 2.109], [10.634, 5.154, 4.175]], "Sb": [[13.788, 12.289, 6.382], [2.193, 1.458, 4.005], [5.135, 14.1, 5.393], [11.353, 8.159, 1.535], [0.593, 9.325, 7.988], [4.742, 11.336, 7.543], [3.639, 12.073, 13.905], [3.76, 7.968, 13.798], [0.331, 9.742, 12.229], [6.605, 10.193, 0.919], [14.594, 14.571, 13.41], [4.46, 14.083, 1.519], [12.76, 6.163, 8.85], [12.143, 0.506, 8.738], [6.084, 7.754, 7.124], [12.152, 11.658, 14.5], [8.301, 12.618, 9.102], [3.104, 6.939, 4.557], [3.716, 14.792, 12.14], [6.608, 2.119, 12.832], [8.474, 8.796, 4.316], [6.637, 1.398, 8.664], [2.951, 3.963, 13.171], [9.714, 1.333, 3.003], [12.977, 13.352, 3.769], [9.985, 0.106, 13.761], [9.88, 4.047, 0.108], [9.294, 8.588, 8.995]], "Te": [[6.665, 7.637, 10.027], [10.643, 6.151, 10.66], [5.694, 1.071, 3.316], [6.71, 12.08, 3.482], [9.288, 10.731, 11.102], [3.432, 6.241, 11.541], [11.252, 12.82, 7.936], [12.437, 9.408, 12.497], [0.974, 4.505, 0.699], [6.669, 12.273, 13.82], [8.052, 1.409, 0.663], [0.551, 5.816, 6.974], [0.603, 7.788, 14.521], [8.094, 4.424, 12.222], [1.256, 4.738, 4.509], [0.177, 7.289, 10.279], [11.325, 6.427, 14.184], [13.131, 6.31, 3.088], [1.154, 0.077, 11.014], [0.129, 11.55, 9.735], [5.637, 9.011, 4.33], [3.452, 8.929, 8.507], [2.913, 0.922, 14.645], [12.068, 4.069, 6.394], [7.688, 14.653, 6.557], [12.304, 13.566, 11.969], [14.608, 0.149, 7.337], [5.527, 12.673, 9.882], [2.473, 12.997, 7.718], [6.441, 5.043, 3.348], [11.424, 2.459, 13.21], [1.173, 8.838, 3.594], [6.761, 8.119, 13.725], [1.284, 3.647, 8.813], [8.838, 6.904, 2.141], [4.447, 2.519, 10.879], [11.81, 14.433, 0.974], [9.009, 13.092, 2.301], [1.644, 11.108, 5.628], [12.152, 9.084, 8.093], [13.698, 3.457, 9.982], [9.718, 10.257, 14.844], [3.433, 1.038, 6.95], [3.72, 10.31, 1.246], [14.353, 1.529, 4.729], [11.636, 3.342, 2.311], [14.727, 3.88, 12.923], [8.053, 3.864, 8.347], [7.964, 10.451, 7.181], [12.375, 9.731, 5.089], [8.323, 3.28, 4.603], [3.56, 10.102, 11.87], [8.778, 6.796, 6.339], [0.559, 12.006, 14.304], [10.746, 1.649, 6.513], [10.357, 12.827, 4.752], [4.001, 6.513, 1.925], [4.953, 3.267, 6.005], [0.311, 1.942, 1.767], [8.382, 0.48, 10.742], [5.478, 4.313, 14.59], [2.263, 13.604, 3.208], [13.315, 10.803, 2.485], [4.32, 5.35, 7.744]]}}, "structure_relaxed_by_dft": {"cubic_cell_side_angstrom": 15.167, "positions_angstrom": {"Ge": [[6.62, 10.446, 11.858], [9.936, 3.682, 10.767], [13.989, 6.535, 13.258], [12.343, 11.365, 10.123], [14.383, 7.924, 5.352], [6.051, 4.917, 10.06], [4.114, 3.952, 2.099], [10.786, 5.234, 4.254]], "Sb": [[14.034, 12.601, 6.553], [2.28, 1.203, 4.123], [5.455, 14.098, 5.359], [11.682, 8.384, 1.753], [0.6, 9.503, 8.217], [4.803, 11.37, 7.836], [3.758, 11.988, 14.281], [4.075, 7.855, 13.854], [0.157, 9.807, 12.506], [7.014, 10.042, 0.709], [14.944, 15.017, 13.699], [4.392, 14.301, 1.407], [12.919, 6.1, 9.178], [12.329, 0.633, 8.745], [6.807, 6.595, 6.676], [12.533, 12.171, 14.272], [8.418, 12.947, 9.352], [3.141, 7.127, 4.864], [3.785, 15.043, 12.539], [6.923, 1.969, 12.779], [8.751, 9.59, 4.568], [6.771, 1.588, 8.453], [2.926, 3.884, 12.852], [9.912, 1.525, 3.001], [13.336, 13.694, 3.876], [10.316, 0.36, 13.944], [9.869, 4.283, 0.058], [9.425, 8.834, 9.046]], "Te": [[6.531, 7.512, 9.374], [10.689, 6.375, 10.901], [5.726, 0.868, 3.288], [7.166, 11.958, 3.224], [9.317, 11.069, 11.336], [3.491, 6.279, 11.469], [11.298, 13.269, 7.76], [12.444, 9.74, 12.58], [0.959, 4.439, 1.353], [6.641, 12.278, 13.963], [8.309, 1.557, 0.617], [0.512, 5.823, 7.335], [0.419, 8.065, 14.798], [7.998, 4.568, 12.495], [1.451, 4.853, 4.871], [0.003, 7.454, 10.575], [11.43, 6.765, 14.603], [13.245, 6.518, 3.321], [1.297, 0.063, 11.305], [15.058, 11.723, 9.846], [6.053, 8.907, 5.079], [3.316, 9.032, 8.764], [2.896, 1.013, 14.987], [12.345, 4.209, 6.315], [7.913, 14.939, 6.543], [12.675, 14.19, 12.09], [14.927, 0.125, 7.704], [5.623, 12.843, 10.121], [2.521, 13.135, 8.08], [6.513, 5.089, 3.021], [11.55, 2.866, 13.421], [1.198, 8.991, 3.853], [6.972, 8.14, 13.581], [1.29, 3.76, 9.157], [8.991, 7.645, 2.411], [4.664, 2.211, 10.971], [12.063, 14.793, 0.913], [9.518, 13.142, 1.978], [1.613, 11.377, 5.951], [12.181, 9.326, 8.303], [13.76, 3.522, 10.23], [9.966, 10.957, 0.227], [3.664, 0.514, 7.019], [4.032, 10.122, 1.193], [14.809, 1.505, 5.093], [11.758, 3.53, 2.222], [15.124, 4.135, 13.923], [8.227, 4.023, 8.446], [8.027, 10.879, 7.464], [12.726, 10.079, 5.166], [8.327, 3.35, 4.508], [3.453, 10.136, 12.141], [9.567, 7.295, 6.46], [0.346, 12.346, 14.576], [10.991, 1.813, 6.544], [10.643, 13.139, 4.707], [3.946, 6.684, 2.195], [5.186, 2.976, 6.184], [0.146, 1.89, 2.153], [8.582, 0.676, 10.878], [4.978, 4.522, 14.723], [2.381, 13.629, 3.235], [13.779, 11.154, 2.675], [4.081, 4.768, 7.987]]}}, "run_times": ["melt and quench on a learned NEP in LAMMPS, and an anneal on PET-MAD-S 1.6, 6 runs (100 atoms): 879 to 1,218 s each on 4 vCPUs (AMD EPYC).", "r²SCAN+rVV10 relaxation in VASP, 5 runs (100 atoms): 760 to 1,559 s each on 16 vCPUs (AMD EPYC, Intel Xeon).", "r²SCAN response to a field in VASP, 2 runs (100 atoms): 2,102 to 16,503 s each on 16 vCPUs (AMD EPYC, Intel Xeon).", "r²SCAN+rVV10 elastic constants in VASP, 5 runs (100 atoms): 943 to 1,471 s each on 16 vCPUs (AMD EPYC, Intel Xeon).", "HSE06 levels in VASP, 3 runs (100 atoms): 163 to 197 s each on 16 vCPUs (AMD EPYC).", "r²SCAN optical spectrum in VASP, 3 runs (100 atoms): 568 to 689 s each on 16 vCPUs (AMD EPYC, Intel Xeon).", "r²SCAN response to a field in VASP, with no result: 85 s on 16 vCPUs (AMD EPYC).", "r²SCAN+rVV10 force constants in VASP (100 atoms): 980 s on 16 vCPUs (AMD EPYC)."]}